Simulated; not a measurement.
{"formula": "CrNiPdPt", "space_group": "I-4m2", "property": "electric field gradients and quadrupole couplings", "method": {"name": "r²SCAN", "program": "our DFT code", "known_error": "These runs use our DFT code's usual PAW data, as the ground state did."}, "notes": ["The gradients are for atoms at rest. Vzz is the tensor's principal value of largest size. A coupling is the size of eQVzz/h, for the isotope's tabulated quadrupole moment Q (Stone, IAEA, INDC(NDS)-0833, 2021).", "Spin–orbit coupling is left out, which can move the gradients at and beside Pt. In our tests it moved some heavy elements' by next to nothing, and Bi's in Bi₂Se₃ by over half.", "We haven't compared a gradient at Pt with measurement, so the known error doesn't cover it.", "The gradients are those of the magnetic state, whose order, uneven filling of the orbitals or slight distortion can give a site a gradient or an asymmetry that the structure's symmetry forbids. Where it makes a site's atoms differ, the largest is given. An NQR line leaves out the hyperfine field of that order, which would split it.", "The remaining notes are on the crystal's structure and ground state.", "r²SCAN puts the magnetic metals Cr, Fe and Co too low in energy beside many of their compounds, so one that has been made can seem unstable, most of all where that element is among its competing phases.", "r²SCAN can give a metal moments that are too large, or that the real one lacks, and can choose the wrong order."], "caution": "Some of these results are doubtful; see the notes after them.", "values": {"sites": {"Cr": {"Vzz_1e21_V_per_m2": 1.65, "asymmetry": 0.32, "isotope": "53Cr", "quadrupole_coupling_size_MHz": 5.98, "highest_NQR_line_MHz": 3.04}, "Ni": {"Vzz_1e21_V_per_m2": 0.85, "asymmetry": 0.84, "isotope": "61Ni", "quadrupole_coupling_size_MHz": 3.33, "highest_NQR_line_MHz": 1.85}, "Pd": {"Vzz_1e21_V_per_m2": 3.99, "asymmetry": 0.24, "isotope": "105Pd", "quadrupole_coupling_size_MHz": 63.7, "highest_NQR_line_MHz": 18.9}, "Pt": {"Vzz_1e21_V_per_m2": 5.21, "asymmetry": 0.54, "Vzz_axis": "along c"}}}, "structure": {"cell": {"a": 3.849, "c": 7.368}, "sites": [["Cr", "2a", 0, 0, 0], ["Ni", "2b", 0, 0, 0.5], ["Pd", "2c", 0, 0.5, 0.25], ["Pt", "2d", 0, 0.5, 0.75]], "relaxed_in": "r²SCAN", "starting_structure": "a calculated one from the Alexandria database"}, "ground_state": {"method": "r²SCAN", "program": "our DFT code", "energy_above_hull_meV_per_atom": 60, "magnetic_order": "antiferromagnetic"}, "notes_on_the_results": {"notes": ["By Löwdin's projections in our DFT code, Pt's d orbitals hold 9.01 electrons, and dxy + dx²−y² − (dxz + dyz)/2 − dz² is −0.02, with z along the axis of Vzz. These counts move charge from anions to cations, so they compare only between sites with like neighbours, and to about 0.03 electron. A positive imbalance makes Vzz more positive, but uneven p orbitals, which aren't counted, often outweigh it.", "The gradient at Pd and Pt is what is left of large parts that cancel. In our repeats of gradients over 0.3 × 10²¹ V/m² that passed our other checks, our DFT code's and VASP's sizes differed by over a quarter at 3 of 36 sites of Pd.", "The gradient at Ni is less sure than the known error says. In our repeats of gradients over 0.3 × 10²¹ V/m² that passed our other checks, our DFT code's and VASP's sizes differed by over a quarter at 17 of 48 sites of Ni, against 4% of the sites of most other elements.", "At Cr, Ni and Pd, a coarser mesh of k-points may change the gradient by up to a quarter, or by 0.04 × 10²¹ V/m² where it is small.", "Where the asymmetry is near 1, Vzz's sign and axis say little."]}, "run_times": {"this_property": ["Our DFT code, r²SCAN single point with electric field gradients (8 atoms, 3,600 k-points, spin-polarised): 3.5 min on 16 vCPUs (Intel Xeon).", "Our DFT code, r²SCAN single point with electric field gradients on a coarser k-mesh as a check (8 atoms, 1,764 k-points, spin-polarised): 1.8 min on 16 vCPUs (Intel Xeon).", "Our DFT code, r²SCAN single point (8 atoms, 810 k-points, spin-polarised): 78 s on 16 vCPUs (AMD EPYC).", "Together these used 1.8 vCPU-hours."]}}